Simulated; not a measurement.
{"formula": "LaCu6Ga4", "space_group": "P-6m2", "property": "electric field gradients and quadrupole couplings", "method": {"name": "r²SCAN", "program": "dft", "known_error": "In our tests on 74 crystals, 83 quadrupole couplings of various elements lay typically 10% from the measured ones, and within 25% four times in five, though small ones can be far off."}, "notes": ["The gradients are for atoms at rest. Vzz is the tensor's principal value of largest size. A coupling is the size of eQVzz/h, for the isotope's tabulated quadrupole moment Q (Stone, IAEA, INDC(NDS)-0833, 2021). A site's number counts its element's sites in the structure's order."], "caution": "Some of these results are doubtful; see the notes after them.", "structure": {"cell": {"a": 6.893, "c": 4.079}, "sites": [["La", "1a", 0, 0, 0], ["Cu", "3j", 0.5405, 0.4595, 0], ["Cu", "3k", 0.2112, 0.7888, 0.5], ["Ga", "1c", "1/3", "2/3", 0], ["Ga", "3k", 0.8005, 0.1995, 0.5]], "relaxed_in": "r²SCAN", "starting_structure": "a calculated one from the Alexandria database"}, "values": {"sites": {"La": {"Vzz_1e21_V_per_m2": -3.94, "asymmetry": 0.0, "isotope": "139La", "quadrupole_coupling_size_MHz": 19.6, "highest_NQR_line_MHz": 4.21}, "Cu1": {"Vzz_1e21_V_per_m2": 1.86, "asymmetry": 0.61, "Vzz_axis": "along c", "isotope": "63Cu", "quadrupole_coupling_size_MHz": 9.87, "highest_NQR_line_MHz": 5.24}, "Cu2": {"Vzz_1e21_V_per_m2": -3.16, "asymmetry": 0.02, "Vzz_axis": "at right angles to c", "isotope": "63Cu", "quadrupole_coupling_size_MHz": 16.8, "highest_NQR_line_MHz": 8.41}, "Ga1": {"Vzz_1e21_V_per_m2": -3.81, "asymmetry": 0.0, "isotope": "69Ga", "quadrupole_coupling_size_MHz": 15.8, "highest_NQR_line_MHz": 7.88}, "Ga2": {"Vzz_1e21_V_per_m2": 2.72, "asymmetry": 0.36, "isotope": "69Ga", "quadrupole_coupling_size_MHz": 11.2, "highest_NQR_line_MHz": 5.74}}}, "ground_state": {"method": "r²SCAN", "program": "dft", "energy_above_hull_meV_per_atom": 73, "magnetic_order": "none"}, "notes_on_the_results": {"notes": ["By Löwdin's projections, Cu1's d orbitals hold 9.71 electrons, and dxy + dx²−y² − (dxz + dyz)/2 − dz² is +0.02, with z along the axis of Vzz; Cu2's d orbitals hold 9.71 electrons, and dxy + dx²−y² − (dxz + dyz)/2 − dz² is +0.02, with z along the axis of Vzz. These counts move charge from anions to cations, so they compare only between sites with like neighbours, and to about 0.03 electron. A positive imbalance makes Vzz more positive, but uneven p orbitals, which aren't counted, often outweigh it.", "At La, Ga1 and Ga2, a coarser mesh of k-points may change the gradient by up to a quarter, or by 0.04 × 10²¹ V/m² where it is small."]}, "run_times": {"this_property": ["r²SCAN single point with electric field gradients, 2 runs (11 atoms): 42 s (1,296 k-points) and 52 s (588 k-points) on 4 vCPUs.", "r²SCAN single point (11 atoms, 588 k-points): 66 s on 4 vCPUs (Intel Xeon).", "Together these used 11 vCPU-minutes."]}}